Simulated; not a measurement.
{"property": "capture of carriers at a defect's level", "host": "wurtzite GaN", "formula": "GaN", "space_group": "P6_3mc", "defect": "In on a site of Ga next to Li on a site of Ga", "symbol": "In_Ga–Li_Ga", "level": "(-1/-2)", "series": ["Capture at the levels of In_Ga–Li_Ga in wurtzite GaN", "Capture at the (-1/-2) level of In_Ga in wurtzite GaN, alone and with a neighbouring defect", "Capture at the (-1/-2) level of Li_Ga in wurtzite GaN, alone and with a neighbouring defect"], "method": "Every value is calculated by DFT, and not measured, in our plane-wave PAW DFT code. Each is under its method's name: the screened hybrid HSE06; DD-r²SCAN, which is r²SCAN with a share of 1/ε∞ = 0.184 of unscreened exact exchange; the middle-range hybrid HISS; or plain r²SCAN, whose gap is too narrow. The cell has 156 sites, on r²SCAN's lattice, with one mean-value k-point and smooth cutoffs centred on 480 eV (HSE06 and HISS) and 510 eV (DD-r²SCAN and r²SCAN). Each charge's start came from a search of many sites, shapes and spins in r²SCAN and HSE06, on an earlier build. HSE06 relaxed those starts. To find two states that a downhill path joins, one charge's structure is then given the other charge and relaxed. Each method relaxed both states at those spins, and followed each along the line through the minima, with closed shells kept unpolarised. Lower electronic states were searched for at both minima's structures, and not at the other points. The points take a looser SCF tolerance than the default, which moved a test's energy by under 0.2 meV. Where the carrier leaves its orbital on the defect, the difference of the two curves is extended as a straight line. Levels have Kumagai and Oba's correction (Phys. Rev. B 89, 195205), and count from that method's own band edges. The ions beyond the cell are added, as a second vibration that a point charge displaces, to the relaxation energies, Huang–Rhys factors, light, barriers and cross-sections. Cross-sections follow Alkauskas, Yan and Van de Walle (Phys. Rev. B 90, 075202), on each method's anharmonic curves. All take HSE06's electron–phonon coupling with the bands within 26 meV of the edge, uncorrected for the cell's charge, and a point charge's Sommerfeld factor at HSE06's harmonic mean mass. That analysis is by our own code. There is no spin–orbit coupling, dispersion term, vibrational entropy or narrowing of the gap by vibrations.", "lab_check": {"result": "This kind missed most of the marks that were set before it was compared with measurements. Only its levels passed. The figures are HSE06's, mostly for Si, Ge and GaN, and no gate oxide or silicon nitride was checked.", "levels": "Passed in HSE06 and DD-r²SCAN, and missed in the other two. 55 of 57 were found, and missed by 0.13 eV on average (10% of the gap), and by up to 0.67. DD-r²SCAN's missed by 0.13, HISS's by 0.18 and r²SCAN's by 0.28. Differences within a host missed by 0.14 eV, which is 90% of their mean size, though those over 0.2 eV had the right sign in 93% of pairs. The only three in oxides (Ga₂O₃ and ZnO) were all about 0.4 eV too shallow (34 to 71% of their depth). HSE06's gaps of GaN and AlN are 8% too narrow, and the other hybrids' 5 to 16% too wide. Oxides' gaps may be further off.", "relaxation_energies": "Missed. 20 were too large by 0.17 eV on average (53% of the measured mean), as an offset and not a factor, and the other hybrids' were larger still. In GaN about 0.07 eV of that comes from how the measured ones are defined. Changes within a host were good to 28%, and those over 0.1 eV had the right sign in 96% of pairs. Ten phonon energies were 37% too low, largely as they leave out the ions beyond the cell.", "light": "Missed. All 16 energies were too low, by 0.45 eV on average (17%; DD-r²SCAN's missed by 12% and HISS's by 11%) and by up to 1.3 in ZnO, though changes over 0.2 eV within a host all had the right sign. Ten widths in GaN were within 11% on average, but their order was unreliable.", "cross_sections": "Missed badly. 30 of 44 got a value. The 16 that release under three times their relaxation energy were off by a median factor of 10, and by up to 10⁵. The other 14 were off by a median factor of about 6,000, and by up to 10¹⁰ or more, nearly all too low, as were all 7 at attractive centres.", "barriers": "Missed. The cross-sections' own had a value for only 11, which missed by 0.02 eV on average, or as much as their size. Of the 16 classical barriers on the curves, 8 were under 0.1 eV, and the rest were 0.12 to 2.3 eV. So a high barrier or a small cross-section here doesn't show that the real capture is slow."}, "known_error": "A random sample, of 69 levels of 25 defects, was repeated in HSE06 in a cell about twice as large, at one k-point. In gaps over 2 eV the levels moved by 0.3% of the gap on average, the relaxation energies by 1.5% of their mean and the barriers by 5% of theirs. In narrower gaps those were 1.3%, 7% and 27%, the last mostly in a few cases. Cross-sections typically moved under twofold, but at worst by over 10⁵ (in Ge). By the later, fuller set of those repeats, about one in nine distances between the minima, and one in seven Huang–Rhys factors, moved by 10% or more. Searching 26 crossings in all coordinates changed their barriers by about 20% of their mean, and lowered 5 by over 0.1 eV. In a small cell, VASP's HSE06 repeated 172 sums of the two relaxation energies to 0.3% of their mean in the wider gaps, and to 0.5% in the narrower. In one more it ended in another electronic state, and was 55% higher. A barrier that rests on an extended curve is rough. Searching 61 defects again, with three times the random moves, found a lower state at 7 of their 183 stable charges (4%).", "definitions": "Q is the mass-weighted distance along the straight line from the higher charge's minimum (x = 0) to the lower's (x = 1). A charge's relaxation energy is its energy at the other's structure above its own minimum. Its phonon energy is from the cell's curvature along Q about that minimum, and its Huang–Rhys factor counts the phonons in its relaxation. A barrier on the curves is the least classical energy at which the two states meet, with the carrier at its band's edge. Tunnelling or a crossing off the line can make a real activation energy far lower, and a repulsive centre's field adds to it. Marcus's is (released − λ)²/4λ, for the mean relaxation energy λ, where the two are within twofold. A capture is inverted if it releases more than the final charge's relaxation energy. Light's energies are vertical ones, between the level and that band's edge. They're given where they lie in the gap and both charges keep the carrier on the defect, and don't show that it glows. A width is at half height, for a Gaussian. It takes one vibration along the line for all those in the cell, and so is narrower than they would give wherever soft and stiff ones both take part. A cross-section is for direct capture by many phonons alone, into one final structure, and is the coefficient over √(3kT/m), with the density-of-states mass. It leaves out capture through excited or hydrogen-like states, other vibrations, Auger capture and light, so a real one can be far larger. The carrier is taken to be in its band, though many oxides trap holes by themselves. A host's atom between the sites, with an empty site beside it, has sometimes just swung aside by about 1 Å, with its bonds whole. A small v is a vacancy.", "notes_with_values_in_HSE06_unless_they_name_another_method": ["Some of these results are doubtful; see the notes after them."], "band_gap_eV": {"HSE06": 3.21, "DD-r²SCAN": 3.69, "HISS": 4.06, "r²SCAN": 2.36}, "level_above_valence_band_eV": {"HSE06": 1.19, "DD-r²SCAN": 1.47, "HISS": 1.6, "r²SCAN": 0.75}, "distance_between_the_minima_u½Å": {"HSE06": 1.71, "DD-r²SCAN": 1.76, "HISS": 1.85, "r²SCAN": 1.31}, "longest_move_of_an_atom_Å": {"HSE06": 0.21, "DD-r²SCAN": 0.22, "HISS": 0.24, "r²SCAN": 0.15}, "part_of_each_relaxation_energy_from_ions_beyond_the_cell_eV": 0.14, "states": [{"charge": -1, "net_spin_μB": 1, "structure_in_HSE06": "One In lies on a 4-fold site of Ga, with 4 N at 2.08 to 2.13 Å. One Li lies on a 4-fold site of Ga, with 4 N at 1.95 to 2.37 Å. Those two atoms are 2.99 Å apart.", "relaxation_energy_eV": {"HSE06": 0.54, "DD-r²SCAN": 0.62, "HISS": 0.8, "r²SCAN": 0.27}, "phonon_energy_meV": {"HSE06": 37, "DD-r²SCAN": 38, "HISS": 40, "r²SCAN": 30}, "Huang_Rhys_factor": {"HSE06": 12.0, "DD-r²SCAN": 14.0, "HISS": 18.0, "r²SCAN": 5.7}}, {"charge": -2, "net_spin_μB": 0, "structure_in_HSE06": "One In lies on a 4-fold site of Ga, with 4 N at 2.05 to 2.13 Å. One Li lies on a 4-fold site of Ga, with 4 N at 2.00 to 2.04 Å. Those two atoms are 3.14 Å apart.", "relaxation_energy_eV": {"HSE06": 0.76, "DD-r²SCAN": 0.8, "HISS": 0.89, "r²SCAN": 0.51}, "phonon_energy_meV": {"HSE06": 45, "DD-r²SCAN": 45, "HISS": 46, "r²SCAN": 44}, "Huang_Rhys_factor": {"HSE06": 15.0, "DD-r²SCAN": 16.0, "HISS": 18.0, "r²SCAN": 9.8}}], "electron_capture": {"reaction": "In_Ga–Li_Ga(-1) + e⁻ → In_Ga–Li_Ga(-2)", "centre": "repulsive", "energy_released_eV": {"HSE06": 2.03, "DD-r²SCAN": 2.22, "HISS": 2.46, "r²SCAN": 1.61}, "Marcus's_barrier_eV": {"HSE06": 0.73, "DD-r²SCAN": 0.8, "HISS": 0.77, "r²SCAN": 0.97}, "emitted_light_eV": {"HSE06": 1.27, "DD-r²SCAN": 1.42, "HISS": 1.57, "r²SCAN": 1.11}, "its_width_at_0_K_eV": {"HSE06": 0.47, "DD-r²SCAN": 0.48, "HISS": 0.49, "r²SCAN": 0.43}, "absorbed_light_that_frees_the_carrier_eV": {"HSE06": 2.57, "DD-r²SCAN": 2.84, "HISS": 3.26, "r²SCAN": 1.88}, "doubts_on_the_cross_section": "The coupling along the line is very weak, as it is where symmetry forbids it, so other vibrations, or a band just past the edge, may carry the capture.", "direct_multiphonon_cross_section_at_300_K_cm²": {"HSE06": 2.7e-24, "DD-r²SCAN": "under 1e-24", "HISS": "under 1e-24", "r²SCAN": 1.7e-23}, "in_HSE06": {"coupling_eV_per_u½Å": 0.0022, "coupling_taken_at": "In_Ga–Li_Ga(-1)", "Sommerfeld_factor_at_300_K": 0.034, "coefficient_at_300_K_cm³_per_s": 7e-17, "cross_section_cm²": {"150 K": "under 1e-24", "450 K": 3e-23}, "its_activation_energy_near_300_K_eV": 0.15}}, "hole_capture": {"reaction": "In_Ga–Li_Ga(-2) + h⁺ → In_Ga–Li_Ga(-1)", "centre": "attractive", "energy_released_eV": {"HSE06": 1.19, "DD-r²SCAN": 1.47, "HISS": 1.6, "r²SCAN": 0.75}, "barrier_rests_on_an_extended_curve_in": "HSE06, DD-r²SCAN, HISS and r²SCAN", "barrier_on_the_curves_eV": {"HSE06": "0.1 to 0.4, by where the extension begins", "DD-r²SCAN": "0.3 to 0.7, by where the extension begins"}, "Marcus's_barrier_eV": {"HSE06": 0.11, "DD-r²SCAN": 0.2, "HISS": 0.17, "r²SCAN": 0.09}, "emitted_light_eV": {"HSE06": 0.64, "DD-r²SCAN": 0.85, "HISS": 0.8, "r²SCAN": 0.48}, "its_width_at_0_K_eV": {"HISS": 0.44, "r²SCAN": 0.28}, "absorbed_light_that_frees_the_carrier_eV": {"HSE06": 1.95, "DD-r²SCAN": 2.27, "HISS": 2.49, "r²SCAN": 1.26}, "doubts_on_the_cross_section": "An attractive centre often captures much faster through its hydrogen-like states.", "direct_multiphonon_cross_section_at_300_K_cm²": {"HISS": 1.8e-16, "r²SCAN": 2.6e-16}, "in_HSE06": {"coupling_eV_per_u½Å": 0.012, "coupling_taken_at": "In_Ga–Li_Ga(-1)", "Sommerfeld_factor_at_300_K": 23.0}}, "agreement_between_methods": {"the_level_lies": {"in the gap's lower half": "HSE06, DD-r²SCAN, HISS and r²SCAN"}, "the_lower_barrier_on_the_curves_is": {"the hole's": "HISS", "neither, within 0.05 eV or both too high": "r²SCAN"}, "the_electron's_capture_is": {"inverted": "HSE06, DD-r²SCAN, HISS and r²SCAN"}, "the_hole's_capture_is": {"inverted": "HSE06, DD-r²SCAN, HISS and r²SCAN"}, "range_of_λ_among_the_hybrids_as_percent_of_its_mean": 27}, "atoms_in_HSE06": {"orbital_that_takes_the_carrier": "By Löwdin's projections at x = 0.5 and one k-point, which can make like atoms differ, it has 61% on N7 (mostly p) and 7% on N1 (mostly p), and 5% on the half of the atoms that is furthest from the defect.", "bonds_and_near_distances_that_change_most_Å_from_-1_to_-2": ["N7–Li1 2.374 → 2.026", "N2–Li1 1.964 → 2.044", "N3–Li1 1.964 → 2.044", "N7–Ga2 1.940 → 1.874", "N7–Ga1 1.939 → 1.874", "N7–Ga3 1.936 → 1.878"], "columns": "atom | place at x = 0, in Å from the defect's middle | move to x = 1, in Å | moments at x = 0 and 1, in μB | Bader charges likewise", "nearest_atoms": ["In1 | -0.80 0.46 -1.17 | 0.01 0.00 -0.01 | 0.00 0.00 | 1.57 1.57", "Li1 | 0.80 -0.46 1.17 | -0.02 0.01 0.21 | 0.02 0.00 | 0.87 0.87", "N1 | -0.87 0.50 0.91 | -0.03 0.01 -0.04 | 0.04 0.00 | -1.69 -1.69", "N2 | 2.43 0.52 0.69 | 0.00 0.00 -0.01 | 0.01 0.00 | -1.74 -1.73", "N3 | 0.76 -2.36 0.69 | 0.00 0.00 -0.01 | 0.01 0.00 | -1.74 -1.73", "N4 | 0.90 -0.52 -1.94 | 0.00 0.00 -0.01 | 0.00 0.00 | -1.67 -1.67", "N5 | -2.53 -0.51 -1.93 | 0.00 0.00 -0.01 | 0.00 0.00 | -1.67 -1.68", "N6 | -0.82 2.45 -1.93 | 0.00 0.00 -0.01 | 0.00 0.00 | -1.67 -1.68", "N7 | 0.76 -0.44 3.55 | 0.01 -0.01 -0.14 | 0.69 0.00 | -1.29 -1.73", "Ga1 | 0.75 -2.34 3.93 | 0.00 0.09 -0.01 | 0.02 0.00 | 1.69 1.68", "Ga2 | 2.40 0.51 3.93 | -0.08 -0.05 -0.01 | 0.02 0.00 | 1.69 1.68", "Ga3 | -0.89 0.51 3.92 | 0.09 -0.05 -0.02 | 0.02 0.00 | 1.70 1.69"]}, "curves_in_HSE06": {"columns": "x | Q in u½Å | the cell's energy in eV above its own minimum, of In_Ga–Li_Ga(-1) | of In_Ga–Li_Ga(-2). Brackets mark a point that the curve leaves out, as one charge's electrons are changing their state there or before it, and a dash one that wasn't obtained.", "points": ["-2.35 | -4.02 | 2.590 | 5.610", "-1.71 | -2.93 | 1.393 | 3.868", "-1.11 | -1.91 | 0.598 | 2.477", "-0.55 | -0.94 | 0.145 | 1.396", "0.00 | 0.00 | 0.000 | 0.616", "0.25 | 0.43 | 0.029 | 0.357", "0.50 | 0.86 | 0.115 | 0.163", "0.75 | 1.28 | 0.247 | 0.042", "1.00 | 1.71 | (0.400) | 0.000", "1.46 | 2.50 | (0.597) | 0.160", "1.87 | 3.21 | – | 0.636", "2.25 | 3.86 | – | 1.448", "2.61 | 4.47 | – | 2.665"]}, "host_crystal": {"primitive_cell_Å": ["3.1839 0.0000 0.0000", "-1.5920 2.7574 0.0000", "0.0000 0.0000 5.1846"], "supercell_matrix": [[3, -1, 1], [-2, -3, 2], [1, -2, -2]], "nearest_image_Å": 12.6, "means_over_directions_in_r²SCAN": {"optical_permittivity": 5.43, "static_permittivity": 9.95, "mean_longitudinal_optical_phonon_meV": 91}, "masses_of_one_band_and_valley_in_HSE06": {"electron": {"density_of_states": 0.2, "harmonic_mean": 0.2}, "hole": {"density_of_states": 1.4, "harmonic_mean": 0.51}}}, "notes_on_the_results": {"notes_with_values_in_HSE06_unless_they_name_another_method": ["In HSE06 and DD-r²SCAN the range of the hole's barrier includes an extension from a point at which two orbitals seem to mix, which tends to be too high.", "In HSE06 and DD-r²SCAN the carrier changes its orbital on the defect between the minima. The curves keep to one orbital, so barriers beyond that change are less sure."]}, "run_times": ["HSE06 relaxation and search for lower electronic states in our DFT code, 3 runs (156 atoms): 21 to 30 s each on one H100.", "HSE06 in our DFT code: both charges' relaxations, the points of both curves, and the searches for lower electronic states (156 atoms): 203 s on one H100.", "HSE06 relaxation of the perfect supercell, and band edges in the primitive cell, in our DFT code (156 atoms): 19 s on one H200.", "HSE06 electron–phonon couplings with the band edges in our DFT code (156 atoms): 119 s on one H100.", "DD-r²SCAN in our DFT code: both charges' relaxations, the points of both curves, and the searches for lower electronic states (156 atoms): 202 s on one H100.", "DD-r²SCAN relaxation of the perfect supercell, and band edges in the primitive cell, in our DFT code (156 atoms): 17 s on one H200.", "HISS in our DFT code: both charges' relaxations, the points of both curves, and the searches for lower electronic states (156 atoms): 216 s on one H100.", "HISS relaxation of the perfect supercell, and band edges in the primitive cell, in our DFT code (156 atoms): 28 s on one H200.", "r²SCAN in our DFT code: both charges' relaxations, the points of both curves, and the searches for lower electronic states (156 atoms): 866 s on 32 vCPUs (AMD EPYC 9755).", "r²SCAN relaxation of the perfect supercell, and band edges in the primitive cell, in our DFT code (156 atoms): 12 s on one H200."]}